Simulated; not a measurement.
{"series": "Knocking atoms off amorphous HfO₂ with 6.7 OH per nm², then modified (OH replaced by Br: 6 in the cell, or 5.0 per nm²), along the normal", "what_changes": "the kicked atoms", "about": "These values are gathered from the members' own records, and the series may have further members that aren't given here. A pair of members is compared in the methods that have both. The methods disagree on it if two put it in opposite orders, each by more than any stated margin, and it's otherwise too close to tell if one is within that margin. Signs are counted likewise. A percentage is null where the mean size is within the margin. Agreement between methods doesn't show that they're right.", "quantities": [{"quantity": "the frozen removal energy, in eV", "methods_and_checks": ["In VASP, on few k-points. The energy to take the kicked atoms far away with every atom frozen, theirs and the slab's, as single points on the r²SCAN structure. The slab and the free atoms are each neutral, and each the lowest that a few starting spins led to. The other methods start from r²SCAN's electronic states, and only rVV10 has long-range dispersion. Nothing relaxes, so it's more than a desorption energy. It can't be measured."], "members": [{"member": "Hf from atom 82, with 7 bonds to Br and O", "r²SCAN": 22.93, "r²SCAN+rVV10": 23.25, "PBEsol": 22.71, "RPBE": 20.46, "HSE06": 23.16}, {"member": "HfBr from atom 63, with 5 bonds to Br and O", "note": "Its own record lists doubts.", "r²SCAN": 18.23, "r²SCAN+rVV10": 18.55, "PBEsol": 17.98, "RPBE": 16.13, "HSE06": 18.32}, {"member": "HfBr from atom 82, with 7 bonds to Br, Hf and O", "note": "Its own record lists doubts.", "r²SCAN": 20.04, "r²SCAN+rVV10": 20.57, "PBEsol": 19.85, "RPBE": 17.27, "HSE06": 20.16}, {"member": "HfBr from atom 86, with 8 bonds to Br, Hf and O", "note": "Its own record lists doubts.", "r²SCAN": 20.93, "r²SCAN+rVV10": 21.47, "PBEsol": 20.72, "RPBE": 17.9, "HSE06": 20.95}, {"member": "HfBr₃ from atom 63, with 6 bonds to Hf and O", "note": "Its own record lists doubts.", "r²SCAN": 14.24, "r²SCAN+rVV10": 14.84, "PBEsol": 14.11, "RPBE": 11.77, "HSE06": 13.97}], "agreement": {"margin": 0.1, "all methods": {"on_each_member's_sign": {"agree": 5, "disagree": 0}, "on_each_pair's_order": {"agree": 10, "disagree": 0}}, "r²SCAN+rVV10 against r²SCAN": {"on_each_member's_sign": {"agree": 5, "disagree": 0}, "on_each_pair's_order": {"agree": 10, "disagree": 0}, "mean_difference": 0.462, "mean_absolute_difference_as_percent_of_the_mean_size": 2.4, "mean_absolute_difference_in_changes_between_members_as_percent_of_their_mean_size": 3.9}, "PBEsol against r²SCAN": {"on_each_member's_sign": {"agree": 5, "disagree": 0}, "on_each_pair's_order": {"agree": 10, "disagree": 0}, "mean_difference": -0.2, "mean_absolute_difference_as_percent_of_the_mean_size": 1.0, "mean_absolute_difference_in_changes_between_members_as_percent_of_their_mean_size": 1.3}, "RPBE against r²SCAN": {"on_each_member's_sign": {"agree": 5, "disagree": 0}, "on_each_pair's_order": {"agree": 10, "disagree": 0}, "mean_difference": -2.57, "mean_absolute_difference_as_percent_of_the_mean_size": 13.3, "mean_absolute_difference_in_changes_between_members_as_percent_of_their_mean_size": 10.8}, "HSE06 against r²SCAN": {"on_each_member's_sign": {"agree": 5, "disagree": 0}, "on_each_pair's_order": {"agree": 10, "disagree": 0}, "mean_difference": 0.038, "mean_absolute_difference_as_percent_of_the_mean_size": 0.8, "mean_absolute_difference_in_changes_between_members_as_percent_of_their_mean_size": 5.5}}}]}